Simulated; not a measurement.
{"formula": "K4V2O5Se2", "space_group": "C2/m", "property": "Bader charges", "method": {"name": "r²SCAN, with Bader's analysis of the density", "program": "our DFT code", "known_error": "In our tests on over 100 crystals, our DFT code's and VASP's mean charges of an element differed by 0.01 e in the median, and by about 0.3 e at most, in perchlorates, where our DFT code's match a calculation with all the electrons."}, "notes": ["Sites are numbered by element in the order of the structure's list, and are given only where an element's atoms differ by 0.05 e or more.", "A Bader charge is not an oxidation state: in a salt it's usually smaller, and in an alloy it also counts how the atoms share the space.", "Our own script averages the atoms' charges, and gives any maximum of the density on a bond between two like atoms of a non-metal or metalloid to those atoms.", "The remaining notes are on the crystal's structure and ground state.", "The gap in r²SCAN is typically 20 to 30% too narrow, by our tests."], "values": {"mean_charges_e": {"K": 0.85, "V": 2.05, "O": -1.09, "Se": -1.03}, "charges_of_unlike_sites_e": {"O1": -1.18, "O2": -1.07}, "mean_basin_volumes_Å3": {"K": 21.2, "V": 8.6, "O": 19.6, "Se": 41.9}}, "structure": {"cell": {"a": 12.492, "b": 6.171, "c": 7.712, "beta": 105.68}, "sites": [["K", "2a", 0, 0, 0], ["K", "2c", 0, 0, 0.5], ["K", "4i", 0.2848, 0, 0.3324], ["V", "4i", 0.3904, 0, 0.793], ["O", "2b", 0, 0.5, 0], ["O", "8j", 0.1001, 0.2781, 0.3244], ["Se", "4i", 0.2172, 0, 0.8428]], "relaxed_in": "r²SCAN", "starting_structure": "a calculated one, made by putting other elements into a structure from the Materials Project or the Crystallography Open Database and relaxing it with the learned potential PET-OMat"}, "ground_state": {"method": "r²SCAN", "program": "our DFT code", "energy_above_hull_meV_per_atom": 12, "magnetic_order": "none"}, "run_times": {"this_property": ["Our DFT code, r²SCAN single point with Bader charges (13 atoms, 144 k-points): 16 s on 4 vCPUs (AMD EPYC)."]}}